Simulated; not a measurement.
{"formula": "RbPtO2", "space_group": "Cmcm", "property": "relaxed structure and formation energy", "method": {"name": "r²SCAN", "program": "dft", "known_error": "On oxides and halides in our tests, it missed measured formation enthalpies by 0.07 eV per atom and volumes by 1% on average. Its competing phases and elements may have used any of our builds. Put on one zero, their energies agreed within 0.13 meV per atom in nine of ten, but about one magnetic run in fifty ended in another state."}, "notes": ["A learned potential took the relaxation's first steps, and DFT finished it. No distortion of lower symmetry was looked for, except any that an order of spins or orbitals brings, so the crystal may be unstable against one.", "The values with spin–orbit coupling rest on a further run, with no atom moved and the spins started along c. All the others leave it out.", "The hull is built from a list of measured and predicted phases of these elements, in the same method. Most of those were relaxed by a learned potential and then loosely by DFT, which in a few left the potential's cell as it was.", "In our tests the cohesive energies of 22 transition metals missed by 0.4 eV per atom on average, and a compound carries its elements' errors in proportion.", "The formation energy is relative to bcc Rb, fcc Pt and O₂ molecules.", "Our list of phases has no other structure of this formula, so none was compared.", "Its gap is called direct or indirect in the zone of the magnetic cell, which is twice as large as the crystal's primitive cell and folds its bands.", "r²SCAN can choose the wrong magnetic order, or give one to a crystal that really has none."], "caution": "Some of these results are doubtful; see the notes after them.", "values": {"formation_energy_eV_per_atom": -1.048, "energy_above_hull_meV_per_atom": 10, "cohesive_energy_eV_per_atom": 4.08, "band_gap_eV": 0.62, "gap_is_direct": true, "least_direct_gap_eV": 0.62, "density_g_per_cm3": 5.93, "volume_Å3_per_atom": 21.89, "magnetic_order": "antiferromagnetic", "kind_of_order_is_decided_in_this_method": true, "net_moment_μB_per_formula_unit": 0.0, "formation_energy_with_spin_orbit_eV_per_atom": -1.058, "band_gap_with_spin_orbit_eV": 0.55, "dimensions_of_bonding": 3, "is_polar": false, "nearest_neighbours_Å": {"Pt–O": 1.97, "Rb–O": 2.83}, "neighbours": {"Rb": "6 O (2 at 2.83 and 4 at 3.04 Å)", "Pt": "4 O at 1.97 Å [PtO₄ square, angles 79 to 103°]", "O": "2 Pt at 1.97 Å (101° apart) and 3 Rb (1 at 2.83 and 2 at 3.04 Å)"}, "shortest_distances_of_other_pairs_Å": {"Pt–Pt": 3.03, "Rb–Pt": 3.38}, "lowest_mixture_of_other_formulas": [{"formula": "Rb3Pt2O4", "space_group": "Cmcm", "share_of_atoms": 0.519, "formation_energy_eV_per_atom": -1.184, "structure_is_by_analogy": true}, {"formula": "Rb2Pt3O7", "space_group": "P-1", "share_of_atoms": 0.462, "formation_energy_eV_per_atom": -0.962, "structure_is_by_analogy": true}, {"formula": "Pt", "share_of_atoms": 0.019}], "energy_above_that_mixture_meV_per_atom": 10}, "structure": {"cell": {"a": 4.854, "b": 11.909, "c": 6.059}, "sites": [["Rb", "4c", 0, 0.1949, 0.25], ["Pt", "4c", 0, 0.4973, 0.25], ["O", "8f", 0, 0.3944, 0.5052]], "relaxed_in": "r²SCAN", "before_relaxation": {"source": "a calculated one from the Alexandria database", "space_group": "Cmcm", "cell": {"a": 5.094, "b": 11.898, "c": 6.148}, "sites": [["Rb", "4c", 0, 0.1915, 0.25], ["Pt", "4c", 0, 0.4979, 0.25], ["O", "8f", 0, 0.3936, 0.5038]]}}, "notes_on_the_results": {"notes": ["Through its 4 O, Pt shares edges with 2 Pt. That count leaves out Rb.", "The relaxed crystal is itself among the listed phases, one from Alexandria.", "In its magnetic order, a distortion strains the crystal by up to 0.7% and shifts atoms by up to 0.01 Å, which is averaged out in the structure that is given. Before that averaging, Pt has 4 O (2 at 1.95, 1 at 1.98 and 1 at 1.99 Å).", "Where a spin is spread over several atoms, as here, the gap in r²SCAN was typically about half of HSE06's in our tests."]}, "run_times": {"relaxation_and_ground_state": ["The learned potential PET-MAD, first guess at the structure, which DFT may not use (8 atoms): 12 s on 4 vCPUs (AMD EPYC).", "r²SCAN single point, 9 runs: from 7 s (8 atoms, 120 k-points, spin-polarised, light settings) to 30 s (16 atoms, 60 k-points, spin-polarised, light settings) on 4 vCPUs, summing to 2.0 min.", "r²SCAN single point, 9 runs (spin-polarised): from 7 s (16 atoms, 72 k-points, light settings) to 21 s (16 atoms, 270 k-points) on 16 vCPUs, summing to 1.9 min.", "r²SCAN relaxation, 12 runs: from 9 s (8 atoms, 240 k-points, 5 steps) to 35 s (16 atoms, 120 k-points, spin-polarised, 5 steps) on 16 vCPUs, summing to 4.1 min.", "r²SCAN single point with band energies, 3 runs (16 atoms, spin-polarised): from 7 s (36 k-points, bands at 16 k-points) to 41 s (144 k-points, bands at 198 k-points) on 16 vCPUs, summing to 75 s.", "r²SCAN+SOC single point with band energies (16 atoms, 36 k-points, bands at 16 k-points): 35 s on 16 vCPUs (AMD EPYC).", "Together these used 2.2 vCPU-hours."]}}